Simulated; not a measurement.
{"fragment": "H", "formula": "H", "covered_by": "F*, 25 in the cell, or 16.3 a nm²", "face": "NbSi₂(10-12)", "about": "Part of a network of reactions for the thermal atomic layer deposition of NbSi2 on itself. The slab was cut from the crystal at rev-vdW-DF2's lattice (a = 4.810, c = 6.607 Å), and is 7.6 Å thick, with its lowest 52% of atoms held and Si outermost. In rev-vdW-DF2 it had the lowest surface energy, by only 1 to 3%, of 24 endings of 6 low-index faces that aren't polar, each in its smallest cell, at chemical potentials midway between those of the film's equilibria with its two neighbouring solids. In rev-vdW-DF2's tests of this slab with Cl, CO and an adatom, a finer k-mesh than the energies' moved an energy of adsorption by up to 0.006 eV (0.5%), a wider cell (where the site was the same) by 0.01 eV (1.0%), and more held layers by 0.03 eV (2.5%), where the percentages are of those energies' mean size.", "method": "Plane-wave PAW DFT in our DFT code. rev-vdW-DF2 made the structures and vibrations, from starts that learned potentials proposed, and r²SCAN+rVV10, optB88-vdW and RPBE are single points on those structures. optB88-vdW is close kin to rev-vdW-DF2, so their agreement shows little. RPBE has no dispersion, so it binds large fragments too weakly, to the slab and to each other. A star marks what is adsorbed. Energies are electronic, with no zero-point energy unless they say so. PET-MAD ran with D3 dispersion. The slab is Nb27Si60, with its lowest 45 atoms held, in a cell of 1.53 nm² by 22.5 Å, with a dipole correction. Its k-mesh is 2×2 shifted for structures and 3×3 shifted for energies, which are extrapolated from a Gaussian smearing of 0.2 eV. Each energy had a search for lower electronic states. rev-vdW-DF2's also tested for a magnet, and the other methods have spin only where it found one. In a bond or a structure the slab's atoms are marked (s) and the layer's (l), and z is from the slab's highest atom under the layer alone. Atoms count as bonded within 1.22 times the sum of their covalent radii plus 0.1 Å, and hollows of different stacking aren't told apart. Wavenumbers are with the slab held still, so by the reduced mass the stretch of a bond to one of its atoms is too low, by up to about half where that atom is much the lighter. The layer is held still too, so the stretch of a heavy atom's bond to one of its light atoms can be several times too low. The layer's copies are spectators, and whatever the equation names is added to them. Every structure has that same count, which stay whole on the slab but are arranged anew, and its energy is taken against the layer alone, as its own search arranged it, which needn't be the lowest way. What is added can squeeze the spectators into the rest of a small cell, which can cost more than on a wide face at this coverage. Only a metal atom that is added, bare or in a complex, may bond to spectators, and not if one of its ligands is their like. Any other bond to one counts as another species, and so as another step. Whether such a layer would form, or last at a process's temperature, isn't tested here.", "the_layer_alone_in_rev-vdW-DF2": {"copies_by_their_bonds": {"F to 1 Si": 13, "F to 1 Nb and 1 Si": 10, "F to 2 Nb and 1 Si": 2}, "copies_under_a_slab_atom": 3, "it_rebuilds_the_face": "It moves atoms of the slab by up to about 1.6 Å."}, "known_errors": ["Against 9 binding energies of H, O and small molecules on Ru, Rh and Ir, derived from measurements, the mean absolute error was 0.33 eV (29% of the mean size) in rev-vdW-DF2, 0.49 (43%) in r²SCAN+rVV10, 0.33 (29%) in optB88-vdW and 0.29 (25%) in RPBE. In rev-vdW-DF2, all of them were too strong. RPBE's error is mostly that of NH₃ and two alkanes, which it binds too weakly or not at all. In rev-vdW-DF2, 7 differences between them of over 0.2 eV (0.61 on average) were 25% off, and 100% had the right sign. So rev-vdW-DF2 missed our pass mark (0.2 eV and 25%, with differences under 50% off and 85% right in sign). Trends between faces are barely tested. No measured case had a halogen, a precursor or a large ligand, or was on Mo or a compound.", "That check is of clean faces. Among spectators only two values were checked, water's binding among O on Ru and CO's barrier to burning among O on Rh (with 0.44 of a layer, against the measured 0.5), and the mean absolute error was 0.18 eV (20% of the mean size) in rev-vdW-DF2, 0.33 (37%) in r²SCAN+rVV10, 0.18 (21%) in optB88-vdW and 0.27 (30%) in RPBE. These are too few for a pass.", "A lower arrangement may exist. A fragment that is no step's reactant has seldom had such a start.", "Of 161 random states and tops on covered faces, a search twice as long from another seed found one lower by over 0.1 eV for 29 (18%), by 1.12 eV at most, and only a higher one for 25. It found one for 1 of the 2 that had none.", "In 14 random cases with no spin in the narrower cells, VASP's r²SCAN+rVV10 gave the saddles' heights over their two ends within 0.008 eV of this program's on average (1.0% of their mean size), and 0.04 eV at worst."], "search": "The learned potential PET-MAD relaxed 118 starts, and then 64 changes to the lowest. Some were set aside, as one of the slab's atoms left its site (14 starts); a spectator rose out of contact with the slab (4 starts); it bonded to a spectator (1 start). Another learned potential relaxed the lowest again. DFT relaxed 6 of the proposed structures.", "reaction": "0.5 H2(g) → H*", "its_energy_eV": {"covered": {"rev-vdW-DF2": -0.06, "r²SCAN+rVV10": -0.11, "optB88-vdW": -0.03, "RPBE": 0.11, "range": "0.22 eV, of values near zero (0.08 eV without RPBE)", "signs": "differ, but only by RPBE's"}, "clean": {"rev-vdW-DF2": -0.45, "r²SCAN+rVV10": -0.54, "optB88-vdW": -0.42, "RPBE": -0.32}}, "rise_from_the_clean_face_eV": {"rev-vdW-DF2": 0.39, "r²SCAN+rVV10": 0.43, "optB88-vdW": 0.4, "RPBE": 0.42, "range": "0.04 eV, 10% of their mean size (0.04 eV without RPBE)", "signs": "agree"}, "in_rev-vdW-DF2": {"bonded": "H to 2 Nb", "bonded_on_the_clean_face": "H to 1 Nb and 1 Si", "bonds_to_the_slab_Å": {"H1–Nb(s)": [1.89, 1.92]}, "bader_charge_e": -0.4, "work_function_eV": {"the_layer_alone": 6.32, "with_it": 6.3}, "wavenumbers_cm-1": "594 944 1513", "to_the_nearest_spectators_Å": ["H1–F(l) 2.31", "H1–F(l) 2.36", "H1–F(l) 2.67"], "structure_Å": "H1 0.00 0.00 -1.67; Nb(s) -1.61 0.14 -2.71; Nb(s) 1.57 -0.91 -2.21; F(l) 0.25 -1.90 -0.38; F(l) -1.33 1.86 -1.08; F(l) 0.82 1.60 0.30"}, "doubts": ["Some of these results are doubtful; see the notes after them."], "notes_on_the_results": {"doubts": ["H*, with the layer, moves an atom of the slab by about 1.56 Å, so it doesn't simply lie on the face as that was cut.", "In rev-vdW-DF2 1 of 6 starts of H* didn't stay as they were. The lowest of those moved an atom of the surface by 2.3 Å, 0.95 eV below the given state, which may be short-lived."]}, "run_times": ["a search for a fragment's layers with the learned potential PET-MAD (123 atoms): 4,929 s on 16 vCPUs (AMD EPYC).", "anneals by molecular dynamics, and relaxations with a learned potential, and not DFT (112 atoms): 161 s on one shared H100.", "relaxations with a learned potential, and not DFT, 2 runs (112 to 113 atoms): 2 s each on one shared H100.", "rev-vdW-DF2 relaxation of a slab in our DFT code, 10 runs (112 to 113 atoms): 68 to 351 s each on 16 vCPUs (AMD EPYC, Intel Xeon).", "rev-vdW-DF2 single point on a slab in our DFT code, with a search for lower electronic states, 4 runs (112 to 113 atoms): 61 to 519 s each on 16 vCPUs (AMD EPYC, Intel Xeon).", "a search for a fragment's poses with the learned potential PET-MAD (88 atoms): 64 s on 16 vCPUs (AMD EPYC).", "a search for a fragment's poses among spectators with the learned potential PET-MAD (113 atoms): 855 s on 16 vCPUs (AMD EPYC).", "r²SCAN+rVV10 single point on a slab in our DFT code, with a search for lower electronic states, 2 runs (112 to 113 atoms): 179 to 325 s each on 16 vCPUs (AMD EPYC, Intel Xeon).", "optB88-vdW single point on a slab in our DFT code, with a search for lower electronic states, 2 runs (112 to 113 atoms): 34 to 79 s each on 16 vCPUs (AMD EPYC, Intel Xeon).", "RPBE single point on a slab in our DFT code, with a search for lower electronic states, 2 runs (112 to 113 atoms): 35 to 45 s each on 16 vCPUs (AMD EPYC).", "rev-vdW-DF2 force constants of an adsorbate by finite differences in our DFT code (113 atoms): 72 s on 16 vCPUs (AMD EPYC)."]}